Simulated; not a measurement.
{"formula": "Cs4CeY3Se8", "space_group": "R-3m", "property": "magnetic ground state among collinear orders", "method": {"name": "r²SCAN+rVV10", "program": "dft", "known_error": "On compounds of Ce, Yb and the actinides in our tests, it told rightly whether a magnet has a net moment or is an antiferromagnet in 29 of 41, and gave moments to 30 of 43 that have no magnetic order."}, "notes": ["The moments are spins alone, and a site's is that within a sphere whose radius is about 0.4 of its atom's shortest bond.", "r²SCAN leaves the 4f electron of trivalent Ce at the Fermi level, which can make an insulator a metal. A partly filled 4f shell has several states in r²SCAN, and a calculation can end in one that is up to 0.1 eV per atom above the lowest.", "Beside the open 4f shell of trivalent Ce, Eu or Yb, the gap in r²SCAN+rVV10 usually opens at the 4f levels, and was 4 to 8 times too narrow in our tests on five oxides.", "The moment on Ce is the spin alone, without the orbital moment, which opposes the spin and is usually larger."], "caution": "Some of these results are doubtful; see the notes after them.", "values": {"magnetic_order": "ferromagnetic", "kind_of_order_is_decided_in_this_method": false, "net_moment_μB_per_formula_unit": 1.0, "magnetisation_T": 0.022, "site_moments_μB": {"Ce": 1.01}, "list_of_orders": [{"order": "spins opposed in 2/3 of the Ce–Ce pairs at 8.53 Å and 1/3 at 9.66 Å", "energy_meV_per_magnetic_atom": -0.1}, {"order": "spins opposed in 2/3 of the Ce–Ce pairs at 8.53 Å and 2/3 at 9.66 Å", "energy_meV_per_magnetic_atom": -0.1}, {"order": "spins opposed in none of the Ce–Ce pairs at 8.53 Å and all at 9.66 Å", "energy_meV_per_magnetic_atom": 0.0}, {"order": "parallel spins", "energy_meV_per_magnetic_atom": 0}]}, "structure": {"cell": {"a": 8.527, "c": 24.95}, "sites": [["Cs", "3a", 0, 0, 0], ["Cs", "9e", 0.5, 0, 0], ["Ce", "3b", 0, 0, 0.5], ["Y", "9d", 0.5, 0, 0.5], ["Se", "6c", 0, 0, 0.2287], ["Se", "18h", 0.1625, 0.8375, 0.1038]], "relaxed_in": "r²SCAN+rVV10", "starting_structure": "a calculated one from the Alexandria database"}, "ground_state": {"method": "r²SCAN+rVV10", "program": "dft", "energy_above_hull_meV_per_atom": 4}, "notes_on_the_results": {"notes": ["By their coarse meshes of k-points, the list's energies can be several meV off.", "The magnetic order is undecided, since the lowest states are too close to rank with confidence. One of them has opposed spins and no net moment, and the values are for another. The spins lie 8.5 Å or more apart and hardly couple, so they would be paramagnetic at all but the lowest temperatures.", "No state is clearly lower than this one, of those found from five collinear starts. The list's distances and energies, per Ce, are from rougher runs with fewer k-points, on the structure relaxed from parallel spins. With the full k-points, and relaxed only where that promised a gain, the best other state lies 0.1 meV per Ce lower. That is so slight that parallel spins are shown by convention. The list leaves out the state without moments, which lies at +670."]}}